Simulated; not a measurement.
{"formula": "Hf4ZrZn", "space_group": "P4/mmm", "property": "plasma frequency and Fermi velocity", "method": {"name": "r²SCAN", "program": "The DFT code and BoltzTraP2 26.3.1", "known_error": "In our tests on 28 metals, its plasma frequencies missed the measured ones by 13% in the median and were mostly too high, most of all in the magnets Fe and FeSn, at 1.7 and 2.6 times the measured."}, "notes": ["BoltzTraP2 interpolated the bands from 396 irreducible k-points. The sums over the Fermi surface are at 300 K, without spin–orbit coupling. The plasma frequency is Drude's, unscreened. All electrons are taken to have one mean free path λ, which isn't calculated. Correlations that make electrons heavier are left out."], "structure": {"cell": {"a": 3.192, "c": 12.46}, "sites": [["Hf", "2g", 0, 0, 0.3559], ["Hf", "2h", 0.5, 0.5, 0.1857], ["Zr", "1a", 0, 0, 0], ["Zn", "1d", 0.5, 0.5, 0.5]], "relaxed_in": "r²SCAN", "starting_structure": "a calculated one from the Alexandria database"}, "values": {"plasma_frequency_eV": 4.0, "rms_fermi_velocity_1e5_m_per_s": 3.39, "resistivity_times_mean_free_path_1e-16_ohm_m2": 11.3, "lowest_plasma_frequency_eV": 2.94, "highest_plasma_frequency_eV": 4.43, "resistivity_times_mean_free_path_along_best_axis_1e-16_ohm_m2": 9.19, "resistivity_times_mean_free_path_along_worst_axis_1e-16_ohm_m2": 20.4}, "ground_state": {"method": "r²SCAN", "program": "dft", "energy_above_hull_meV_per_atom": 49, "magnetic_order": "none"}, "notes_on_the_results": {"notes": ["The plasma frequency is 4.43 eV in the ab plane and 2.94 along c, with a root mean square of 4.00. On their own k-mesh, these sums have 1.12 states per eV and atom at the Fermi level.", "The resistivity times λ is 9.19 × 10⁻¹⁶ Ω m² in the ab plane and 20.4 along c, with a harmonic mean of 11.3."]}, "run_times": {"this_property": ["r²SCAN single point with band energies, 2 runs (6 atoms, 324 k-points): 17 s (bands at 72 k-points) and 20 s (bands at 180 k-points) on 4 vCPUs (AMD EPYC).", "r²SCAN single point with band energies, 3 runs (6 atoms, 324 k-points): from 10 s (bands at 396 k-points) to 14 s (bands at 320 k-points) on 16 vCPUs (AMD EPYC), summing to 37 s.", "BoltzTraP2, band interpolation and Boltzmann transport, 3 runs (6 atoms): from 5 s (6 bands, 72 irreducible k-points) to 7 s (7 bands, 396 irreducible k-points) on 4 vCPUs (AMD EPYC), summing to 18 s.", "Together these used 14 vCPU-minutes."]}}